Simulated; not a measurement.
{"formula": "ScAgPo2", "space_group": "P-3m1", "property": "lattice thermal conductivity", "of": {"temperature_K": 600}, "method": {"name": "the phonons' Boltzmann equation with three-phonon, four-phonon and isotope scattering, and wave-like tunnelling between branches, on forces from r²SCAN+rVV10", "program": "The DFT code, phono3py 4.13 and FourPhonon 1.3, with our own scripts for the force constants", "known_error": "In our tests near 300 K, some in PBEsol, crystals that were too anharmonic for this method or had imaginary modes came out at 0.3 to 4 times the measured value."}, "notes": ["The crystal is taken as perfectly ordered, and any mixing of its elements on one kind of site, as in a solid solution, would usually lower the conductivity, and greatly if their masses differ widely.", "Po is taken as one isotope, and the defects that radioactive decay leaves in a real crystal, which lower its conductivity, are left out.", "Wavevectors q are in the reciprocal axes of the conventional cell.", "The vibrations are calculated without spin–orbit coupling, which can shift them with such heavy atoms.", "The remaining notes are on the crystal's structure and ground state.", "Nearly all the compounds of Po from which the hull is built are copies of like elements' compounds, so a missing competing phase is likelier than usual.", "Without spin–orbit coupling, the gap in r²SCAN+rVV10 of a compound of Pb, Bi or Po can be far wider than the real one, as it is in PbTe and Bi₂Te₃.", "With spin–orbit coupling a gap in r²SCAN+rVV10 is usually too narrow, so it needn't be nearer the real one than the gap without."], "caution": "Some of these results are doubtful; see the notes after them.", "structure": {"cell": {"a": 4.32, "c": 6.978}, "sites": [["Sc", "1a", 0, 0, 0], ["Ag", "1b", 0, 0, 0.5], ["Po", "2d", "1/3", "2/3", 0.2471]], "relaxed_in": "r²SCAN+rVV10", "starting_structure": "a calculated one, made by putting other elements into a structure from the Materials Project or the Crystallography Open Database, with its cell estimated from like compounds, by learned potentials and a fit to DFT's volumes"}, "values": {"conductivity_W_per_m_K": null}, "ground_state": {"method": "r²SCAN+rVV10", "program": "dft", "energy_above_hull_meV_per_atom": 36, "magnetic_order": "none"}, "notes_on_the_results": {"notes": ["The conductivity isn't settled, since in displacements as large as thermal motion's at 600 K the cubic forces are 33.9% of the harmonic ones, and we trust force constants of the lattice at rest only up to 30%. The fitted force constants give no imaginary phonon.", "Its phonons' widths are on average 15.8% of their frequencies, counting none as over 100%, where we trust this perturbation theory only up to 8%. Without four-phonon scattering, whose calculated rates are unsure once they are so high, the mean width would be 9.1%. The solution itself came to 0.53 W/(m K), as a mean over directions. That and the figures below may be far off, and count as no values. In our tests, crystals that were too anharmonic mostly came out at 0.4 to 0.9 times their measured conductivities, but CuI at 4 times. The force constants were fitted to the forces in 108 randomly displaced supercells, with Born charges found by perturbation theory with r²SCAN.", "By direction, the solution came to 0.54 W/(m K) in the plane of a and b, and 0.51 along c.", "The heat capacity is 1.46 MJ/(m³ K). In displacements as large as classical thermal motion's, the cubic forces are 34% of the harmonic ones. The strongest bonds set that figure, which says little of a loosely held atom. Over all the modes, most of which carry little heat, the phonons' widths are on average 15.8% of their frequencies, and would be 9.1% without four-phonon scattering. Four-phonon collisions make 33% of the scattering of those that carry the heat.", "Half of the heat is carried by phonons below 37 cm⁻¹, and nine tenths below 167, in a spectrum that reaches 225 and whose widest gap runs from 108 to 137. Half is carried by free paths of over 1.6 nm, in modes that hold 3.3% of the heat capacity. Half is carried by phonons that are faster than 1.4 km/s, and half by those that live longer than 1.2 ps. These medians follow whichever modes still carry the heat, so more scattering can raise them.", "By frequency, in steps of 20 cm⁻¹ from zero, the shares of the heat are 28, 26, 14, 12, 4, 0, 0, 3 and 8%, with 5% above 180. By branch, counted from the lowest at each wavevector, the first 6 carry 20, 15, 28, 7, 6 and 4%, and the other 6 together 19%.", "These are the 8 modes with the largest shares of the heat on this mesh of 3,971 wavevectors, each with its number of equivalent wavevectors, its frequency, speed and lifetime, and their joint share: branch 3 at q = (1/19, 0, 0), ×6, 14 cm⁻¹, 3.1 km/s, 30 ps, 7.5%; branch 1 at q = (1/19, 0, 0), ×6, 7 cm⁻¹, 1.5 km/s, 57 ps, 3.3%; branch 3 at q = (0, 0, 1/11), ×2, 13 cm⁻¹, 3.0 km/s, 38 ps, 3.1%; branch 1 at q = (1/19, 0, 1/11), ×6, 9 cm⁻¹, 1.4 km/s, 48 ps, 2.3%; branch 2 at q = (0, 1/19, 1/11), ×6, 9 cm⁻¹, 1.4 km/s, 37 ps, 1.7%; branch 3 at q = (1/19, 1/19, 0), ×6, 25 cm⁻¹, 2.9 km/s, 8.8 ps, 1.5%; branch 3 at q = (0, 1/19, 1/11), ×6, 20 cm⁻¹, 3.1 km/s, 5.7 ps, 1.2%; branch 3 at q = (1/19, 0, 1/11), ×6, 20 cm⁻¹, 3.0 km/s, 4.9 ps, 1.1%. The modes nearest Γ also stand for the longer waves that the mesh misses, so their shares, and those of the lowest frequencies, depend on the mesh. The four-phonon rates are sampled at random, so the lifetime and share of a mode that is scattered mostly that way can be far off.", "It would be 38% higher without four-phonon scattering, the same with one isotope of each element, and 1% higher by relaxation times. Tunnelling between modes gives 31% of it, or 0.16 W/(m K), which is left out of the shares of the heat above. Our own correction for the longest sound waves, which phono3py's mesh samples poorly, gives 6% of the conductivity. In grains of 100 nm, whose walls scatter every phonon, it is 0.48 W/(m K), or 91% as much. That includes 0.16 W/(m K) of tunnelling, which was calculated again with the walls' scattering added to the modes' widths. Of the heat in those grains, tunnelling aside, half is carried below 42 cm⁻¹ and nine tenths below 169, and the lowest three branches carry 58%. With tunnelling, the conductivity within such a grain is 0.49 W/(m K) along a, 0.49 along b and 0.47 along c. Tunnelling isn't calculated again for the mean values without four-phonon scattering and with one isotope of each element, but is held at 0.16 W/(m K).", "By the fitted force constants, the lowest optical mode at Γ is 66 cm⁻¹, moving the atoms mostly perpendicular to c, with 81% of its kinetic energy on Ag and 15% on Po; and the lowest mode of the waves that double the cell, at M, is 31 cm⁻¹, moving the atoms mostly perpendicular to c, with 50% of its kinetic energy on Ag and 44% on Po. Under 40 cm⁻¹ the fit can be off by tens of cm⁻¹, and can hide a weak instability. A mode can be low because its atoms are heavy, so these shares needn't show which atom is held most loosely.", "At 600 K its phonons are strongly damped. Heat then also shifts their frequencies, which is left out, and can change the value by a third or more.", "A separate calculation of its harmonic spectrum, by frozen waves, found no imaginary mode at its own wavevectors.", "The remaining notes are on the crystal's structure and ground state.", "Spin–orbit coupling takes the ground state's density of states at the Fermi level from 0.00 to 0.14 per eV per atom."]}, "run_times": {"this_property": ["Drawing of randomly displaced supercells: 1 s on 4 vCPUs (AMD EPYC).", "r²SCAN+rVV10 single point, 108 runs: from 36 s (16 atoms, 36 k-points) to 4.7 min (32 atoms, 60 k-points) on 16 vCPUs (Intel Xeon), summing to 2.8 h.", "r²SCAN+rVV10 single point, 4 runs (16 atoms, 3×3×3 k-mesh): 83 s to 1.8 min each on 4 vCPUs (Intel Xeon), summing to 6.8 min.", "r²SCAN DFPT permittivity and Born charges with their ground state (4 atoms, 243 k-points, 2,048-point k-mesh for the field's response in a reduced basis, 6,912-point k-mesh for the sum of the electric susceptibility): 4.5 min on 16 vCPUs (Intel Xeon).", "phono3py and FourPhonon, phonon Boltzmann transport with three-phonon scattering and randomly sampled four-phonon processes, after a fit of force constants to given forces (4 atoms, 3,971 three-phonon q-points): 3.6 min on 16 vCPUs (Intel Xeon).", "Together these used 48 vCPU-hours."]}}